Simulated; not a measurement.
{"formula": "Cd", "space_group": "P6_3/mmc", "property": "relaxed structure and ground state", "method": {"name": "rVV10", "program": "VASP 6.6.1", "in_general": "The crystal is relaxed with density functional theory in VASP, a plane-wave PAW code, using rVV10, a nonlocal van der Waals functional, with spin. DFT starts from a learned potential's guess (PET-MAD or PET-OMat) where that lies near the starting structure, and from the starting structure too where the guess goes far. A few collinear magnetic orders are tried wherever a moment survives, and the relaxation keeps the starting symmetry unless such an order lowers it. All this is at 0 K, for perfectly ordered crystals, without zero-point energy, spin–orbit coupling or a Hubbard U. VASP gives the energies, forces and stresses, and our own optimiser moves the atoms and the cell, with the stress corrected for the finite cutoff."}, "structure": {"cell": {"a": 3.058, "c": 5.729}, "sites": [["Cd", "2c", "1/3", "2/3", 0.25]], "relaxed_in": "rVV10", "starting_structure": "a measured one from the Crystallography Open Database", "before_relaxation": {"space_group": "P6_3/mmc", "cell": {"a": 2.979, "c": 5.618}, "sites": [["Cd", "2c", "1/3", "2/3", 0.25]]}}, "values": {"volume_Å3_per_atom": 23.2, "density_g_per_cm3": 8.05, "formation_energy_eV_per_atom": 0.0, "band_gap_eV": 0.0, "magnetic_order": "none"}, "measured": ["Measured at an unlisted temperature: a = 2.979 Å and c = 5.618 Å (Wyckoff, Crystal Structures, volume 1, 1963; COD 9008490). The relaxed volume is 7.5% larger."], "notes_on_the_results": {"notes": ["Relaxed Cd: space group P6_3/mmc, 2 atoms in the primitive cell, 23.20 Å³ per atom, 8.05 g/cm³", "Neighbours: Cd has 12 Cd (6 at 3.06 and 6 at 3.36 Å) [anticuboctahedron].", "Formation energy: 0.000 eV per atom, from hcp Cd (space group P6_3/mmc).", "Magnetism: no moments. No lower state came from starting with parallel spins.", "Band gap (rVV10): none, so it is a metal. The density of states at the Fermi level, averaged over about 0.1 eV, is 0.32 per eV per atom."]}, "run_times": {"this_calculation": ["VASP, rVV10 single point, 3 runs (2 atoms, light settings): from 14 s (108 k-points, spin-polarised) to 23 s (1,029 k-points, spin-polarised) on 16 vCPUs (AMD EPYC), summing to 51 s.", "The learned potential PET-OMat, finite-difference Hessian to precondition DFT's relaxation, 2 runs (2 atoms): 7 to 10 s each on 4 vCPUs (Intel Xeon).", "VASP, rVV10 relaxation, 2 runs (2 atoms): 1.8 min (1,183 k-points, 7 steps) and 2.3 min (2,890 k-points, 8 steps) on 16 vCPUs (AMD EPYC).", "VASP, rVV10 single point with band energies (2 atoms, 1,183 k-points, bands at 189 k-points): 28 s on 16 vCPUs (AMD EPYC).", "Together these used 88 vCPU-minutes."]}}